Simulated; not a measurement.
{"formula": "Li4TeO5", "space_group": "P-1", "property": "electric field gradients and quadrupole couplings", "method": {"name": "r²SCAN", "program": "dft", "known_error": "In our tests on 74 crystals, 83 quadrupole couplings of various elements lay typically 10% from the measured ones, and within 25% four times in five, though small ones can be far off."}, "notes": ["The gradients are for atoms at rest. Vzz is the tensor's principal value of largest size. A coupling is the size of eQVzz/h, for the isotope's tabulated quadrupole moment Q (Stone, IAEA, INDC(NDS)-0833, 2021). A site's number counts its element's sites in the structure's order.", "Spin–orbit coupling is left out, which can move the gradients at and beside Te. In our tests it moved some heavy elements' by next to nothing, and Bi's in Bi₂Se₃ by over half.", "The remaining notes are on the crystal's structure and ground state.", "The gap in r²SCAN is typically 20 to 30% too narrow, by our tests."], "caution": "Some of these results are doubtful; see the notes after them.", "values": {"sites": {"Li1": {"Vzz_1e21_V_per_m2": -0.035, "asymmetry": 0.64, "Vzz_axis": "at 83° to its shortest bond (to O)", "isotope": "7Li", "quadrupole_coupling_size_MHz": 0.034, "highest_NQR_line_MHz": 0.018}, "Li2": {"Vzz_1e21_V_per_m2": 0.194, "asymmetry": 0.14, "Vzz_axis": "at 85° to its shortest bond (to O)", "isotope": "7Li", "quadrupole_coupling_size_MHz": 0.187, "highest_NQR_line_MHz": 0.094}, "Li3": {"Vzz_1e21_V_per_m2": 0.113, "asymmetry": 0.59, "Vzz_axis": "towards a neighbouring O", "isotope": "7Li", "quadrupole_coupling_size_MHz": 0.109, "highest_NQR_line_MHz": 0.058}, "Li4": {"Vzz_1e21_V_per_m2": -0.076, "asymmetry": 0.89, "Vzz_axis": "towards a neighbouring O", "isotope": "7Li", "quadrupole_coupling_size_MHz": 0.074, "highest_NQR_line_MHz": 0.042}, "Li5": {"Vzz_1e21_V_per_m2": -0.104, "asymmetry": 0.41, "Vzz_axis": "towards a neighbouring O", "isotope": "7Li", "quadrupole_coupling_size_MHz": 0.101, "highest_NQR_line_MHz": 0.052}, "Te": {"Vzz_1e21_V_per_m2": -8.72, "asymmetry": 0.71}, "O1": {"Vzz_1e21_V_per_m2": 12.0, "asymmetry": 0.01, "isotope": "17O", "quadrupole_coupling_size_MHz": 7.41, "highest_NQR_line_MHz": 2.22}, "O2": {"Vzz_1e21_V_per_m2": 11.4, "asymmetry": 0.16, "isotope": "17O", "quadrupole_coupling_size_MHz": 7.07, "highest_NQR_line_MHz": 2.11}, "O3": {"Vzz_1e21_V_per_m2": 12.1, "asymmetry": 0.01, "isotope": "17O", "quadrupole_coupling_size_MHz": 7.49, "highest_NQR_line_MHz": 2.25}, "O4": {"Vzz_1e21_V_per_m2": -9.52, "asymmetry": 0.82, "isotope": "17O", "quadrupole_coupling_size_MHz": 5.89, "highest_NQR_line_MHz": 1.6}, "O5": {"Vzz_1e21_V_per_m2": 11.8, "asymmetry": 0.17, "isotope": "17O", "quadrupole_coupling_size_MHz": 7.28, "highest_NQR_line_MHz": 2.17}}}, "structure": {"cell": {"a": 5.1, "b": 5.162, "c": 7.749, "alpha": 107.7, "beta": 101.99, "gamma": 101.72}, "sites": [["Li", "1a", 0, 0, 0], ["Li", "1f", 0.5, 0, 0.5], ["Li", "2i", 0.0739, 0.196, 0.6813], ["Li", "2i", 0.2043, 0.3861, 0.3961], ["Li", "2i", 0.271, 0.6058, 0.1127], ["Te", "2i", 0.3911, 0.7893, 0.788], ["O", "2i", 0.0755, 0.6101, 0.847], ["O", "2i", 0.1636, 0.817, 0.5725], ["O", "2i", 0.2812, 0.0097, 0.2494], ["O", "2i", 0.3677, 0.1688, 0.9561], ["O", "2i", 0.449, 0.4384, 0.6694]], "relaxed_in": "r²SCAN", "starting_structure": "a measured one from the Crystallography Open Database"}, "ground_state": {"method": "r²SCAN", "program": "dft", "energy_above_hull_meV_per_atom": 0, "magnetic_order": "none"}, "notes_on_the_results": {"notes": ["Where the asymmetry is near 1, Vzz's sign and axis say little."]}, "run_times": {"this_property": ["r²SCAN single point with electric field gradients (20 atoms, 216 k-points): 8 s on 16 vCPUs (AMD EPYC)."]}}